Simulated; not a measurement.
{"material": "amorphous Ti₂₉Te₇₁ oxide", "nominal_atomic_percent": {"O": 66.67, "Te": 23.67, "Ti": 9.67}, "how_its_cells_were_made": "The learned potential PET-MAD-S 1.6 cooled 6 melts of about 102 atoms (starting temperature 3000 to 3500 K) at 67 to 78 K/ps, with its pressure corrected to DFT's, to 45% of their starting temperature, and then to 300 K in a few ps. VASP, in r²SCAN+rVV10 without spin, then relaxed each glass's atoms and volume at 0 K. Springs kept the hot anions from pairing. So fast a quench leaves more disorder than a real glass has, and the composition may really crystallise or unmix.", "cell": "Number 4 of 6. One cell's values scatter about the glass's.", "atoms_in_the_cell": {"O": 68, "Te": 24, "Ti": 10}, "structure": {"method": "A learned potential's quench, last relaxed in r²SCAN+rVV10 by our DFT code.", "cubic_cell_side_angstrom": 11.531, "positions_angstrom": {"O": [[3.36, 6.84, 6.18], [10.41, 8.59, 2.85], [8.91, 9.27, 7.25], [1.49, 9.44, 3.56], [11.05, 10.92, 1.59], [2.74, 3.21, 1.46], [6.97, 7.89, 11.3], [0.75, 7.27, 9.95], [10.47, 3.45, 6.63], [0.92, 4.47, 3.08], [0.74, 7.37, 6.61], [8.68, 10.98, 5.1], [6.34, 9.04, 2.1], [5.13, 9.91, 10.94], [11.23, 10.68, 10.43], [6.95, 1.9, 3.1], [4.21, 3.31, 9.43], [5.63, 3.32, 5.04], [9.47, 3.04, 3.09], [5.22, 5.67, 1.09], [7.3, 11.28, 7.85], [4.74, 0.42, 3.01], [7.03, 4.38, 2.49], [6.19, 0.24, 5.53], [6.67, 11.52, 1.16], [7.35, 7.81, 4.3], [0.53, 4.92, 0.63], [1.09, 7.18, 2.17], [9.42, 0.96, 11.44], [10.19, 6.67, 8.22], [8.02, 2.43, 5.68], [3.08, 5.52, 10.84], [6.4, 2.62, 7.84], [7.88, 2.78, 10.02], [1.85, 2.46, 8.43], [4.03, 1.7, 6.68], [3.55, 9.74, 1.76], [10.22, 3.39, 0.33], [0.23, 2.15, 2.19], [8.81, 9.63, 1.06], [8.15, 4.96, 0.08], [1.23, 1.86, 6.15], [9.6, 7.13, 5.62], [1.64, 4.77, 6.43], [5.73, 6.08, 5.16], [2.51, 8.73, 8.25], [10.44, 0.2, 7.12], [1.65, 11.33, 8.52], [4.77, 9.2, 4.3], [2.24, 0.48, 2.27], [4.48, 10.71, 8.19], [6.37, 8.79, 8.65], [11.19, 9.33, 8.33], [5.81, 3.13, 0.11], [8.24, 5.05, 4.65], [11.06, 9.4, 5.5], [8.11, 4.82, 7.33], [9.09, 8.64, 9.81], [2.37, 10.02, 10.9], [5.58, 6.26, 9.68], [0.42, 4.61, 8.79], [5.59, 0.89, 9.9], [9.85, 5.46, 2.39], [9.71, 7.17, 0.47], [2.68, 1.24, 10.7], [2.66, 10.79, 6.22], [3.71, 4.91, 3.72], [7.54, 10.57, 10.38]], "Te": [[7.32, 10.26, 6.26], [2.51, 3.0, 10.19], [0.4, 7.96, 3.83], [4.34, 4.83, 5.44], [10.6, 11.22, 5.37], [11.01, 5.95, 9.84], [4.46, 6.7, 11.12], [2.08, 6.4, 7.47], [3.76, 9.47, 7.0], [5.35, 3.85, 1.78], [6.6, 0.07, 3.06], [7.78, 6.42, 5.81], [8.7, 3.07, 7.36], [5.67, 7.82, 3.37], [7.39, 7.46, 9.51], [1.94, 5.45, 1.74], [10.54, 8.94, 0.93], [1.95, 2.31, 2.92], [8.38, 6.2, 1.46], [11.26, 0.62, 0.21], [9.57, 10.26, 8.9], [3.74, 11.01, 0.19], [8.43, 2.75, 0.28], [3.21, 10.62, 3.41]], "Ti": [[1.28, 9.87, 9.33], [2.4, 0.98, 7.15], [6.08, 10.7, 9.32], [10.84, 3.94, 2.03], [10.52, 7.95, 6.97], [7.96, 3.35, 3.94], [0.66, 3.46, 7.21], [7.09, 9.79, 0.47], [5.92, 2.59, 9.71], [5.77, 1.93, 6.25]]}}, "density": {"method": "The volume that VASP's r²SCAN+rVV10 gave after the learned potential's quench.", "known_error": "It was 4% from the measured density (root mean square) in 45 oxide glasses and dense films.", "g_per_cm3": 5.01}, "thermal_conductivity": {"method": "Calculated by the harmonic theory of Allen and Feldman, in r²SCAN+rVV10 without spin, by our plane-wave PAW DFT code. That relaxed the cell's atoms again at its volume, to 0.003 eV/Å, and found its force constants by perturbation theory, at 500 eV and Γ. They were interpolated to 4×4×4 wavevectors, with the long-ranged forces of the Born charges. A mode's diffusivity sums its couplings to the others by the heat flux, and we gave that sum's delta function a Gaussian's standard deviation of 0.96 meV, which is four spacings of the lower half of the modes. The modes have Bose–Einstein statistics, and the structure is frozen at every temperature. Anharmonicity, the long free paths of sound waves, any electrons' heat and a film's interfaces are left out.", "known_error": "It usually reads low, and it failed its check on films. For about 55 bulk oxide glasses at room temperature, it gave a median 0.8 of the measured value, and 0.65 to 1.1 for eight in ten. About a quarter of those were measured as diffusivities, which we multiplied by our own heat capacities. For 19 oxide and nitride films the median was 0.8 too, but that range was 0.5 to 1.6, and it predicted the changes between one laboratory's films no better than assuming none. In–Zn and In–Ga–Zn oxides read 0.45 to 0.75, and no oxide of Hf or Zr could be checked. Other temperatures are nearly unchecked, and the cold values can be much lower still, as Si₃N₄'s was at 100 K.", "at_300_k_w_per_m_k": 0.609, "along_x_y_and_z_at_300_k_w_per_m_k": [0.675, 0.64, 0.513], "by_temperature_w_per_m_k": {"100 K": 0.332, "150 K": 0.439, "200 K": 0.515, "250 K": 0.569, "300 K": 0.609, "400 K": 0.661, "500 K": 0.69, "600 K": 0.708}}, "dielectric_response": {"method": "Perturbation theory in r²SCAN+rVV10 by our DFT code, on a shifted 2×2×2 mesh, with the ions' part from the harmonic modes at Γ. One soft mode can dominate that part in a cell.", "known_error": "These weren't themselves checked against measurements. In 356 oxide cells both constants were a median 2% above those of a method in VASP, whose static constant erred by about 25% against measured oxides. That one was 1.6 to 1.8 times too high for five of nine films with much La or Zr, and only 0.4 to 0.6 of the four highest measured constants, those of Nb₂O₅, SrTa₂O₆, LaLuO₃ and a bismuth borate.", "electronic_dielectric_constant": 4.67, "static_dielectric_constant": 21.9, "mean_born_charges_e": {"O": -2.32, "Te": 4.35, "Ti": 5.33}}, "run_times": ["r²SCAN+rVV10 relaxation, perturbation theory with a field and Allen–Feldman sums in our DFT code (102 atoms): 679 s on 16 vCPUs (AMD EPYC)."]}